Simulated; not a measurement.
{"formula": "Ni2HfSb", "space_group": "P6_3/mmc", "property": "vacancy", "of": {"defect": "Hf vacancy", "charge": 0}, "method": {"name": "r²SCAN supercell, relaxed in a fixed cell", "program": "dft", "known_error": "In 25 pure metals the vacancy's energy was 0.3 eV from the measured one on average and up to 1.1 eV off; no alloy or metallic compound was checked, and of magnetic compounds only two oxides, whose O vacancies were 0.3 and 0.9 eV too high."}, "notes": ["It is in a supercell of 64 atoms that repeats every 11.0 Å.", "In the compound the chemical potential of Hf is at most its element's, and wherever it is lower, the vacancy costs less by as much.", "The values leave out spin–orbit coupling."], "caution": "The crystal's structure or ground state is in some doubt; see the notes after the results.", "structure": {"cell": {"a": 4.178, "c": 8.232}, "sites": [["Ni", "4f", "1/3", "2/3", 0.5966], ["Hf", "2c", "1/3", "2/3", 0.25], ["Sb", "2a", 0, 0, 0]], "relaxed_in": "r²SCAN", "starting_structure": "a calculated one from the Materials Project"}, "values": {"formation_energy_with_its_atom_put_in_its_element_eV": 3.36, "the_same_with_no_atom_moved_eV": 3.75, "element_as": "hcp Hf (space group P6_3/mmc)", "change_of_net_moment_muB": 0.0}, "ground_state": {"method": "r²SCAN", "program": "dft", "energy_above_hull_meV_per_atom": 50, "magnetic_order": "none"}, "notes_on_the_results": {"notes": ["Relaxing moves the nearest atoms: 8 Ni by 0.10 Å outwards on average; 6 Sb by 0.13 Å inwards.", "A learned potential (PET-OMat) gave DFT its first guess. It also pushed the atoms around this vacancy to look for other minima, and the lowest that it reached in that way led DFT to a higher form. Also relaxed: the same site from a pushed guess, 0.42 eV higher (its largest move is Ni's 2.37 Å and its shortest new contact is Ni–Sb at 2.56 Å). That comparison is only on the relaxation's coarser k-points.", "The remaining notes are on the crystal's structure and ground state.", "Learned potentials relaxed some other structures of this formula and put them higher, and DFT didn't calculate them, so one may still be lower."]}, "run_times": {"this_property": ["The learned potential PET-OMat, relaxations of a supercell with a vacancy (63 atoms, 1 defect position): 48 s on 16 vCPUs (AMD EPYC).", "r²SCAN relaxation in a fixed cell, 3 runs (16 k-points): from 60 s (63 atoms, 4 steps) to 4.4 min (63 atoms, 7 steps) on 16 vCPUs (Intel Xeon), summing to 7.4 min.", "r²SCAN single point, 6 runs (63 atoms): from 39 s (16 k-points) to 7.0 min (16 k-points, spin-polarised) on 16 vCPUs (Intel Xeon), summing to 20 min.", "r²SCAN single point, 2 runs (8 atoms): 8 s (128 k-points) and 28 s (1,152 k-points) on 4 vCPUs (Intel Xeon 6975P-C).", "Together these used 7.6 vCPU-hours.", "Its runs, timed or not, include those on the perfect crystal, but not any shared ones behind its element's energy."]}}